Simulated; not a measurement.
{"formula": "Mg3HgO4", "space_group": "Cmmm", "property": "point defect", "of": {"defect": "interstitial Hg"}, "method": {"name": "r²SCAN supercell at one k-point, searched from several starting structures in PBEsol, corrected for its size, and set against HSE06's band edges", "program": "VASP 6.6.1, with our DFT code for the band edges and the permittivity, and pydefect 0.10.1 for the correction", "known_error": "This sort of defect wasn't checked systematically, but donors' levels deeper than 0.1 eV were 0.4 eV from measured ones on average, and anion vacancies' 0.6 eV; formation energies were 0.5 eV off for Schottky and Frenkel pairs, nearly all in halides, and a like calculation of neutral oxygen vacancies was 0.8 eV off."}, "notes": ["Charges from +2 to 0 were calculated, in a supercell of 96 atoms whose images lie 10.8 Å apart. There, at one mean-value k-point, away from Γ, VASP relaxed eight defect structures with PBEsol, and then, with r²SCAN, the best at each charge that the defect held. A relaxation stops, often at its first step in the second functional, once it is predicted to gain under 4 meV more in the first or 8 meV in the second, and that gain is counted. One that runs out of steps may have up to 50 meV left. The size correction (after Kumagai and Oba) uses a static permittivity of 18 to 22 by axis.", "Only its likeliest places were calculated, so a lower one may have been missed. Only the nearest neighbours are listed, so longer bonds may be left out.", "The remaining notes are on the crystal's structure and ground state.", "The gap in r²SCAN is typically 20 to 30% too narrow, by our tests."], "caution": "Some of these results are doubtful; see the notes after them.", "structure": {"cell": {"a": 6.297, "b": 8.805, "c": 3.1}, "sites": [["Mg", "2a", 0, 0, 0], ["Mg", "4f", 0.25, 0.25, 0.5], ["Hg", "2b", 0.5, 0, 0], ["O", "4h", 0.2184, 0, 0.5], ["O", "4i", 0, 0.2371, 0]], "relaxed_in": "r²SCAN", "starting_structure": "a guess, made by putting other elements into a known structure and scaling its cell"}, "values": {"host_band_gap_eV": 2.15, "stable_charges": [2, 1], "further_charges_may_be_stable": true, "transition_levels": [{"charges": "+2/+1", "above_valence_band_eV": null, "below_conduction_band_eV": null}], "formation_energy_with_fermi_level_at_valence_band_top_eV": {"+2": 3.67, "+1": null}, "formation_energy_with_fermi_level_in_mid_gap_eV": 5.81, "growth_for_these_energies": {"chemical_potentials_from_elements_at_0_K_eV": {"Hg": 0.0}, "in_equilibrium_with": ["the phases into which the crystal would decompose, in its place", "elemental Hg", "solid MgO from the Materials Project", "solid MgHgO₂ (structure by analogy)"]}, "unpaired_electrons": {"+2": 0, "+1": 1}}, "ground_state": {"method": "r²SCAN", "program": "our DFT code", "energy_above_hull_meV_per_atom": 171, "magnetic_order": "none"}, "notes_on_the_results": {"notes": ["Aligned by the mean electrostatic potential, HSE06's valence-band top lies 0.74 eV below r²SCAN's, and its conduction-band bottom 0.17 eV above r²SCAN's, whose gap is 1.23 eV with the supercell's settings. These values leave out spin–orbit coupling, which narrows the ground state's gap by 0.05 eV. Unless it is said below, a deep level stays put while those edges move, so its depth changes by that edge's shift.", "It isn't known whether the defect can turn negative.", "At a charge of +2, it has 4 O at 2.04 to 2.43 Å, and one Mg atom has moved 1.3 Å away from it. At a charge of +1 the defect has the localised electron. 28% of its orbital is on one Hg, with 37% in all on three O nearby. The Hg's 4 bonds to O, of 2.04 to 2.43 Å, change by between −0.08 and +0.16 Å. The Hg moves 0.28 Å relative to those neighbours.", "By these energies the crystal can't form from O₂ at 1000 K and 1 bar (−1.10 eV for O), so, of the growths that its competing phases allow, the one that needs the least of that gas is taken, whether or not it is the best. These energies put the crystal 171 meV per atom above its competing phases of other formulas, so it is taken as level with them, which narrows the chemical potentials' range or fixes them.", "The following capture's numbers are only for information, and aren't settled, since the energy of one of its two charges isn't. At a charge of +1 the defect can capture a hole from the valence-band top, which frees 1.28 eV. The atoms then move, by 4.8 amu^½ Å in mass-weighted distance, and give 0.98 eV to phonons, so the emission peaks at 0.29 eV. Of that relaxation, 0.40 eV is the correction for the cell's size, mostly for the ions' polarisation beyond it. The motion and its forces are only those within the cell. By the forces that set off that motion, the phonons' mean energy is 51 meV, and so the Huang–Rhys factor is 19. That makes the band 0.52 eV wide at half its height in the cold, and 0.61 eV at 300 K. The two states' parabolas cross 0.02 eV up, which is the classical barrier to capture without light. Any error in HSE06's gap passes into these energies.", "These further numbers aren't settled. By r²SCAN's own states, at +2, +1 and 0, without the trapped one, (+1/0) lies 0.06 eV inside the conduction band.", "At a charge of +1 the electron is loosely trapped. In our tests such ones came out up to 1.1 eV deeper than in HSE06, so that charge's energy and levels aren't settled. Whether a charge more negative than +1 is stable isn't known, since that turns on an energy that this method can't give.", "These numbers aren't settled, and are only for information. With the Fermi level at the valence-band top, the formation energy came out at 4.94 eV at a charge of +1 and 7.08 eV or less at 0. A bound isn't a run's energy, but that of the next charge with a weakly bound carrier added. A localised carrier's energy is from an orbital of the distorted cell without it, and moves with its band edge from r²SCAN to HSE06. Counted from the valence-band top, the runs put the level (+2/+1) at 1.28 eV.", "No growth is in equilibrium with so unstable a crystal. Its own atoms' chemical potentials are on average 0.17 eV higher than those that are used, and one element's may be many times that, which would shift the formation energies, but not the levels."]}, "run_times": {"this_property": ["Our DFT code, r²SCAN single point (8 atoms, 120 k-points): 4 s on 4 vCPUs (AMD EPYC).", "Our DFT code, HSE06 single point with band energies (8 atoms, 225 k-points, bands at 4 k-points): 50 s on 16 vCPUs (AMD EPYC).", "Our DFT code, r²SCAN single point with band energies (8 atoms, 250 k-points, bands at 4 k-points): 4 s on 4 vCPUs (AMD EPYC).", "Our DFT code, r²SCAN DFPT Γ-point phonons, permittivity and Born charges with their ground state (8 atoms, 180 k-points, further k-points of its own for the field's response): 21 s on 16 vCPUs (AMD EPYC).", "pydefect, finite-size charge corrections, 12 runs: 1 to 4 s each on 4 vCPUs (AMD EPYC), summing to 29 s.", "Its runs, timed or not, include those on the perfect crystal, and any on an element, but not those behind its hull of competing phases."]}}